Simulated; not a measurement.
{"formula": "Zn4V2O9", "space_group": "P-3c1", "property": "refractive index and optical absorption", "method": {"name": "r²SCAN by independent particles, moved to HSE06's gap, without excitons, local fields, phonons or spin–orbit coupling", "program": "dft", "known_error": "In our tests on 54 crystals with direct gaps over 1.2 eV, it missed the refractive index measured below the gap by 3% on average, while Abbe numbers were about a quarter too high, and absorption near the edge was often only half the measured."}, "notes": ["The onsets share the error of HSE06's gap. In our tests on 25 oxides of early transition metals to which it gave 2 to 4 eV, HSE06 missed the measured gap, mostly an edge of absorption, by 0.4 eV on average, and was usually too wide.", "The remaining notes are on the crystal's structure and ground state.", "The gap in r²SCAN is typically 20 to 30% too narrow, by our tests."], "caution": "The crystal's structure or ground state is in some doubt; see the notes after the results.", "values": {"refractive_index_at_long_wavelengths": 2.39, "electronic_permittivity": 5.71, "refractive_index_at_589_nm": 2.54, "refractive_index_at_589_nm_by_polarisation": {"across c": 2.6, "along c": 2.4}, "birefringence_at_long_wavelengths": 0.168, "birefringence_at_589_nm": 0.206, "abbe_number": 11, "onset_of_direct_absorption_at_1_per_μm_eV": 2.87, "onset_above_band_gap_eV": 0.03, "onset_of_direct_absorption_at_10_per_μm_eV": 3.43, "direct_absorption_at_589_nm_per_μm": 0, "efficiency_of_an_ideal_solar_cell_0.5_μm_thick_by_direct_absorption_percent": 5.6}, "structure": {"cell": {"a": 5.062, "c": 13.608}, "sites": [["Zn", "4d", "1/3", "2/3", 0.0181], ["Zn", "4d", "1/3", "2/3", 0.2943], ["V", "4c", 0, 0, 0.1413], ["O", "6f", 0.2783, 0, 0.25], ["O", "12g", 0.0206, 0.3244, 0.914]], "relaxed_in": "r²SCAN", "starting_structure": "a calculated one from the Alexandria database"}, "ground_state": {"method": "r²SCAN", "program": "dft", "energy_above_hull_meV_per_atom": 62, "magnetic_order": "none"}, "notes_on_the_results": {"notes": ["Every transition is moved up by 1.20 eV, which makes the least direct gap 2.84 eV, as in HSE06. That is also its band gap.", "The transition across r²SCAN's least direct gap, at Γ, is weak: its Kane energy 2|p|²/m is 0.40 eV, as a mean over polarisations (0.60 across c and 0.00 along c). That is summed over the 2 transitions within about 0.03 eV of the lowest. The first transition at that point whose mean Kane energy is 1 eV or more lies 2.85 eV higher.", "Some polarisation reaches 1 per μm at 2.85 eV, and at 3.24 eV all of them do, a spread of 0.39 eV. By axis, it is first reached at 2.85 eV across c and 3.24 eV along c. In between, the strongest absorption falls back to 1.6 per μm, at 3.22 eV.", "Up to 10 eV, the mean ε₂, smoothed by 0.1 eV, has peaks of 7.0 at 4.6 eV and 6.4 at 6.7 eV.", "Sunlight (AM1.5G) offers 2.8 mA/cm² above the band gap of 2.84 eV, of which a film 500 nm thick on a mirror, with no reflection at its front, absorbs 2.4. With only the radiative loss of a perfect absorber with that gap, a film's efficiency would be 5.6%.", "The remaining notes are on the crystal's structure and ground state.", "Another structure of this formula, a measured one (COD 2002364) in space group P2_1, lies 54 meV per atom below the crystal."]}, "run_times": {"this_property": ["HSE06 single point with band energies (30 atoms, 36 k-points, bands at 5 k-points): 50 s on 16 vCPUs (AMD EPYC).", "r²SCAN single point with independent-particle optics (30 atoms, 72 k-points, 222 bands, k·p interpolation between the k-points): 2.0 min on 4 vCPUs (AMD EPYC).", "r²SCAN single point with independent-particle optics (30 atoms, 72 k-points, 1 k-point for the optics, 60 empty bands): 32 s on 4 vCPUs (AMD EPYC).", "Together these used 23 vCPU-minutes."]}}